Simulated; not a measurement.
{"formula": "LuCo3", "space_group": "R-3m", "property": "electric field gradients and quadrupole couplings", "method": {"name": "r²SCAN", "program": "dft", "known_error": "In our tests on 74 crystals, none a known magnet or with a U, 83 quadrupole couplings lay typically 10% from the measured ones, but small ones can be far off, and in four salts with nearly degenerate d orbitals Fe's Mössbauer splittings were mostly 1.6 to 3 times too large."}, "notes": ["The gradients are for atoms at rest. Vzz is the tensor's principal value of largest size. A coupling is the size of eQVzz/h, for the isotope's tabulated quadrupole moment Q (Stone, IAEA, INDC(NDS)-0833, 2021). A site's number counts its element's sites in the structure's order.", "Spin–orbit coupling is left out, which can move the gradients at and beside Lu. In our tests it moved some heavy elements' by next to nothing, and Bi's in Bi₂Se₃ by over half.", "The gradients are those of the magnetic state, whose order, uneven filling of the orbitals or slight distortion can give a site a gradient or an asymmetry that the structure's symmetry forbids. Where it makes a site's atoms differ, the largest is given. An NQR line leaves out the hyperfine field of that order, which would split it.", "The remaining notes are on the crystal's structure and ground state.", "r²SCAN puts the magnetic metals Cr, Fe and Co too low in energy beside many of their compounds, so one that has been made can seem unstable, most of all where that element is among its competing phases.", "r²SCAN can give a metal moments that are too large, or that the real one lacks, and can choose the wrong order."], "caution": "Some of these results are doubtful; see the notes after them.", "structure": {"cell": {"a": 4.969, "c": 23.593}, "sites": [["Lu", "3a", 0, 0, 0], ["Lu", "6c", 0, 0, 0.1416], ["Co", "3b", 0, 0, 0.5], ["Co", "6c", 0, 0, 0.3307], ["Co", "18h", 0.1678, 0.8322, 0.251]], "relaxed_in": "r²SCAN", "starting_structure": "a calculated one from the Materials Project"}, "values": {"sites": {"Lu1": {"Vzz_1e21_V_per_m2": 16.6, "asymmetry": 0.0, "isotope": "175Lu", "quadrupole_coupling_size_MHz": 1399, "highest_NQR_line_MHz": 300}, "Lu2": {"Vzz_1e21_V_per_m2": 1.55, "asymmetry": 0.0, "isotope": "175Lu", "quadrupole_coupling_size_MHz": 131, "highest_NQR_line_MHz": 28.0}, "Co1": {"Vzz_1e21_V_per_m2": -0.29, "asymmetry": 0.0, "Vzz_axis": "along c", "isotope": "59Co", "quadrupole_coupling_size_MHz": 2.96, "highest_NQR_line_MHz": 0.634}, "Co2": {"Vzz_1e21_V_per_m2": -3.09, "asymmetry": 0.0, "Vzz_axis": "along c", "isotope": "59Co", "quadrupole_coupling_size_MHz": 31.4, "highest_NQR_line_MHz": 6.72}, "Co3": {"Vzz_1e21_V_per_m2": -3.99, "asymmetry": 0.91, "Vzz_axis": "at right angles to c", "isotope": "59Co", "quadrupole_coupling_size_MHz": 40.5, "highest_NQR_line_MHz": 7.91}}}, "ground_state": {"method": "r²SCAN", "program": "dft", "energy_above_hull_meV_per_atom": 12, "magnetic_order": "ferromagnetic"}, "notes_on_the_results": {"notes": ["By Löwdin's projections, Co1's d orbitals hold 7.74 electrons, and dxy + dx²−y² − (dxz + dyz)/2 − dz² is +0.19, with z along the axis of Vzz; Co2's d orbitals hold 7.75 electrons, and dxy + dx²−y² − (dxz + dyz)/2 − dz² is +0.08, with z along the axis of Vzz; Co3's d orbitals hold 7.77 electrons, and dxy + dx²−y² − (dxz + dyz)/2 − dz² is +0.05, with z along the axis of Vzz. These counts move charge from anions to cations, so they compare only between sites with like neighbours, and to about 0.03 electron. A positive imbalance makes Vzz more positive, but uneven p orbitals, which aren't counted, often outweigh it.", "At Lu1 and Lu2, a coarser mesh of k-points may change the gradient by up to a quarter, or by 0.04 × 10²¹ V/m² where it is small.", "Where the asymmetry is near 1, Vzz's sign and axis say little."]}, "run_times": {"this_property": ["r²SCAN single point with electric field gradients, 2 runs (12 atoms, spin-polarised): 42 s (500 k-points) and 90 s (1,323 k-points) on 16 vCPUs (AMD EPYC).", "r²SCAN single point (12 atoms, 500 k-points, spin-polarised): 48 s on 16 vCPUs (AMD EPYC).", "Together these used 48 vCPU-minutes."]}}